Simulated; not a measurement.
{"material": "amorphous Al₆₃Si₃₇ oxynitride with 22% N", "family": "amorphous high-κ oxides", "design": {"base": "Al", "second": "Si", "second_percent": 37, "third": null, "third_percent": 0, "fourth": null, "fourth_percent": 0, "nitrogen": 22}, "nominal_atomic_percent": {"Al": 25.02, "N": 13.26, "O": 47.02, "Si": 14.69}, "method": "One cell of this glass, which learned potentials quenched from the melt and DFT then relaxed. One cell's values scatter about the glass's. Springs kept the hot anions from pairing. So fast a quench leaves more disorder than a real glass has, and the composition may really crystallise or unmix. VASP then calculated the cells in r²SCAN+rVV10 at one k-point, without spin. A cell counts as relaxed if no force is over 0.15 eV/Å. A learned potential proposes how the ions follow a strain or a field, and directions in which it slides are pinned. That can leave one cell's modulus a fifth too high. The moduli are Voigt's averages, an upper bound. Neighbours are counted within 1.32 times the cation's usual distance to its three nearest anions, and their means are over the cations. The mean bond length averages each kind of bond's median. The formation energy is from the elements' crystals and molecules, whose runs had their own cutoff and k-meshes, with no correction. The electrons' responses are plain r²SCAN's. The spectrum is of independent electrons on a finer mesh, with the empty bands raised by HSE06's shift. Tauc's line is fitted where α is 30,000 to 200,000 per cm, and no gap is given where it ends well below the cells' lowest transitions. The index is at 633 nm, from ε∞ in a finite field, with that spectrum's dispersion.", "check_against_measurements": {"summary": "Against measurements on dense films and bulk glasses of oxides and oxynitrides, this method's mean error, and its root-mean-square error in a change, were: density 1% low and 5% (45 cases); Young's modulus 18% low and 21% (29 cases); index 1% high and 3% (34 cases); dielectric constant κ 3% low and 37% (76 cases); Tauc gap 13% low and 23% (31 cases, and 1 with no value). Over amorphous materials of all sorts, they were 1% high and 2% for 50 bond lengths, and 1% high and 13% for 53 coordination numbers. No formation energy or thermal conductivity was compared.", "properties": {"density": {"bar": "met", "least_change_taken_as_resolved": "12%"}, "Young's modulus": {"bar": "missed, with an error in a change of 21% (23% among films), against a bar of 11% and 64% for predicting no change", "least_change_taken_as_resolved": "26%"}, "refractive index": {"bar": "missed, with an error in a change of 4.1% among films, against a bar of 3.5% and 19% for predicting no change", "least_change_taken_as_resolved": "7%"}, "dielectric constant κ": {"bar": "missed, with an error in a change of 37% (45% among films), against a bar of 15% and 90% for predicting no change", "least_change_taken_as_resolved": "57%"}, "Tauc gap": {"bar": "missed, with an error in a change of 23%, against a bar of 9% and 39% for predicting no change", "least_change_taken_as_resolved": "26%"}, "mean bond length": {"bar": "missed, with an error in a change of 2.7% among films, against a bar of 2% and 22% for predicting no change", "least_change_taken_as_resolved": "4%"}, "mean coordination number": {"bar": "missed, with an error in a change of 13% (15% among films), against a bar of 10% and 69% for predicting no change", "least_change_taken_as_resolved": "17%"}}}, "atoms_in_the_cell": {"Al": 25, "N": 13, "O": 48, "Si": 15}, "density_g_per_cm3": 2.841, "youngs_modulus_gpa": 111.226, "mean_coordination": 4.15, "mean_bond_length_angstrom": 1.768, "formation_energy_ev_per_atom": -2.626, "static_dielectric_constant": 7.62, "refractive_index": 1.699, "tauc_gap_ev": 5.161, "bulk_modulus_gpa": 65.056, "shear_modulus_gpa": 45.77, "electronic_dielectric_constant": 2.833, "hse06_gap_between_levels_at_gamma_ev": 4.456, "failures": [], "structure_from_the_learned_potential": {"cubic_cell_side_angstrom": 10.636, "positions_angstrom": {"Al": [[3.271, 9.513, 9.994], [7.991, 1.111, 4.2], [3.97, 3.224, 6.825], [4.033, 0.418, 5.952], [1.48, 3.113, 8.915], [0.558, 6.869, 5.002], [6.574, 4.748, 3.127], [4.529, 7.324, 9.364], [5.659, 2.703, 4.404], [9.896, 1.09, 9.298], [5.749, 5.398, 6.198], [7.54, 6.159, 8.442], [2.491, 0.888, 1.461], [8.576, 10.461, 7.07], [7.167, 2.761, 7.049], [10.264, 0.475, 2.317], [6.023, 2.326, 1.11], [7.196, 0.649, 9.931], [5.736, 4.321, 9.224], [8.884, 9.093, 9.31], [3.428, 3.67, 0.872], [8.834, 5.208, 5.373], [0.432, 3.088, 0.86], [9.94, 2.861, 7.09], [4.215, 1.79, 9.375]], "N": [[4.911, 3.218, 10.471], [9.98, 2.961, 9.957], [7.85, 9.076, 5.972], [6.615, 10.556, 3.842], [6.176, 3.024, 2.71], [10.386, 9.305, 2.026], [4.728, 9.062, 8.932], [1.067, 10.32, 6.218], [1.324, 8.272, 4.167], [5.648, 3.91, 7.392], [5.753, 1.15, 8.628], [7.394, 9.902, 8.544], [7.373, 6.149, 6.522]], "O": [[1.788, 9.598, 9.038], [0.37, 2.336, 5.829], [0.862, 1.431, 8.468], [1.621, 6.261, 6.381], [5.506, 10.096, 6.386], [9.423, 6.776, 2.257], [8.316, 4.651, 0.994], [6.223, 6.34, 2.561], [3.364, 0.624, 10.487], [8.692, 7.512, 8.127], [8.64, 3.851, 6.49], [8.9, 0.159, 10.395], [9.075, 7.933, 10.578], [4.429, 2.067, 5.53], [3.405, 5.364, 1.104], [4.329, 6.336, 6.141], [7.05, 2.086, 5.4], [0.158, 4.996, 5.033], [7.447, 2.398, 10.59], [0.612, 4.079, 7.612], [9.924, 10.11, 8.205], [8.85, 1.364, 2.746], [5.814, 4.487, 4.722], [9.218, 0.575, 5.466], [5.902, 6.173, 9.25], [6.313, 0.477, 1.006], [0.74, 1.382, 1.219], [2.799, 8.441, 6.497], [8.671, 1.733, 7.802], [3.304, 10.193, 4.663], [1.523, 7.301, 1.677], [1.884, 3.509, 10.568], [3.235, 6.553, 8.464], [3.269, 2.342, 1.991], [8.398, 4.889, 3.632], [5.357, 8.914, 2.081], [3.164, 2.921, 8.366], [3.762, 7.165, 2.901], [3.172, 0.554, 7.48], [9.529, 6.963, 5.571], [7.83, 9.015, 1.948], [2.715, 3.997, 5.902], [2.366, 9.819, 1.899], [0.672, 0.633, 3.753], [7.7, 4.485, 9.145], [10.617, 4.288, 2.047], [3.593, 7.819, 0.204], [5.76, 8.057, 4.526]], "Si": [[6.569, 9.976, 2.214], [6.44, 9.412, 5.103], [5.313, 7.584, 3.02], [3.058, 6.86, 1.462], [1.644, 0.002, 7.82], [2.111, 9.298, 5.27], [8.294, 7.583, 6.49], [1.295, 4.591, 6.168], [5.762, 10.11, 8.159], [8.485, 3.624, 10.352], [9.297, 5.17, 2.214], [1.267, 8.733, 2.463], [9.193, 8.254, 1.514], [3.092, 6.924, 6.924], [0.23, 0.822, 5.256]]}}, "structure_relaxed_by_dft": {"cubic_cell_side_angstrom": 10.614, "positions_angstrom": {"Al": [[3.261, 9.492, 9.991], [7.967, 1.141, 4.174], [3.956, 3.195, 6.815], [4.029, 0.404, 5.936], [1.468, 3.124, 8.911], [0.555, 6.835, 4.975], [6.557, 4.736, 3.118], [4.508, 7.302, 9.351], [5.628, 2.705, 4.391], [9.889, 1.086, 9.285], [5.727, 5.389, 6.185], [7.524, 6.153, 8.421], [2.486, 0.877, 1.464], [8.569, 10.453, 7.052], [7.146, 2.755, 7.035], [10.246, 0.474, 2.3], [6.036, 2.322, 1.105], [7.189, 0.643, 9.905], [5.716, 4.315, 9.21], [8.883, 9.072, 9.289], [3.429, 3.66, 0.896], [8.815, 5.197, 5.365], [0.443, 3.078, 0.871], [9.914, 2.864, 7.084], [4.206, 1.787, 9.364]], "N": [[4.908, 3.208, 10.464], [9.983, 2.967, 9.929], [7.852, 9.071, 5.946], [6.601, 10.54, 3.823], [6.178, 3.011, 2.708], [10.361, 9.287, 2.02], [4.711, 9.037, 8.915], [1.057, 10.318, 6.2], [1.313, 8.249, 4.159], [5.631, 3.898, 7.381], [5.746, 1.149, 8.612], [7.388, 9.874, 8.517], [7.353, 6.145, 6.504]], "O": [[1.778, 9.589, 9.038], [0.373, 2.36, 5.813], [0.867, 1.441, 8.451], [1.618, 6.221, 6.349], [5.508, 10.078, 6.371], [9.409, 6.763, 2.27], [8.309, 4.645, 0.99], [6.205, 6.323, 2.534], [3.366, 0.625, 10.474], [8.681, 7.501, 8.106], [8.613, 3.843, 6.476], [8.888, 0.155, 10.376], [9.059, 7.905, 10.554], [4.414, 2.051, 5.512], [3.413, 5.355, 1.098], [4.326, 6.351, 6.149], [7.021, 2.085, 5.387], [0.148, 4.971, 5.003], [7.444, 2.396, 10.551], [0.611, 4.074, 7.596], [9.92, 10.097, 8.186], [8.84, 1.372, 2.724], [5.789, 4.486, 4.711], [9.196, 0.605, 5.447], [5.889, 6.162, 9.226], [6.31, 0.475, 0.997], [0.74, 1.365, 1.193], [2.748, 8.421, 6.514], [8.655, 1.732, 7.794], [3.306, 10.142, 4.656], [1.504, 7.269, 1.679], [1.891, 3.503, 10.563], [3.205, 6.52, 8.467], [3.244, 2.334, 2.012], [8.368, 4.879, 3.627], [5.329, 8.898, 2.069], [3.154, 2.917, 8.362], [3.742, 7.146, 2.91], [3.169, 0.549, 7.461], [9.511, 6.944, 5.549], [7.797, 8.977, 1.935], [2.722, 3.976, 5.877], [2.366, 9.787, 1.893], [0.68, 0.646, 3.731], [7.695, 4.488, 9.12], [10.602, 4.268, 2.064], [3.577, 7.804, 0.21], [5.758, 8.038, 4.511]], "Si": [[6.549, 9.953, 2.204], [6.439, 9.397, 5.084], [5.295, 7.565, 3.009], [3.043, 6.844, 1.463], [1.635, 0.006, 7.807], [2.094, 9.271, 5.263], [8.281, 7.574, 6.466], [1.289, 4.548, 6.132], [5.752, 10.084, 8.15], [8.484, 3.625, 10.32], [9.28, 5.156, 2.221], [1.259, 8.709, 2.464], [9.174, 8.232, 1.515], [3.064, 6.903, 6.923], [0.234, 0.843, 5.233]]}}, "run_times": ["melt and quench on the learned potential PET-MAD-S 1.6 (with VASP's single points, to correct its pressure), 6 runs (98 to 103 atoms): 5,021 to 9,996 s each on 4 vCPUs (AMD EPYC).", "r²SCAN+rVV10 relaxation in VASP, 6 runs (98 to 103 atoms): 183 to 346 s each on 16 vCPUs (AMD EPYC, Intel Xeon).", "r²SCAN response to a field in VASP, 4 runs (98 to 103 atoms): 416 to 897 s each on 16 vCPUs (AMD EPYC, Intel Xeon).", "r²SCAN+rVV10 force constants in VASP, 4 runs (98 to 103 atoms): 334 to 507 s each on 16 vCPUs (AMD EPYC, Intel Xeon).", "r²SCAN+rVV10 elastic constants in VASP, 6 runs (98 to 103 atoms): 583 to 1,177 s each on 16 vCPUs (AMD EPYC, Intel Xeon).", "HSE06 levels in VASP, 4 runs (98 to 103 atoms): 84 to 141 s each on 16 vCPUs (AMD EPYC, Intel Xeon).", "r²SCAN optical spectrum in VASP, 4 runs (98 to 103 atoms): 272 to 474 s each on 16 vCPUs (AMD EPYC, Intel Xeon)."]}